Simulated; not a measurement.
{"formula": "MnAl3", "space_group": "Pnma", "property": "orbital make-up of the electronic states", "method": {"name": "r²SCAN, with Löwdin's projections of the states", "program": "our DFT code", "known_error": "In our tests on 61 crystals, our DFT code and VASP agreed within 0.05 eV on a centre and 1 point on a share nine times in ten, but another choice of orbitals often changes a share by 10 to 60% of itself, and typically moves a centre by 0.1 eV, or by 0.3 for an early metal's d and 0.7 for a metal's p."}, "notes": ["Our DFT code projects the states on free atoms' orbitals, made orthogonal by Löwdin's method, and our own script averages over energy, so counts and shares are approximate.", "A shell's centre is the mean energy of the middle 80% of its filled states, over all its element's atoms, and its marks are the means around their 10% and 90% points. Its count includes its share of the bonds, so a formally empty shell has one too.", "Energies are from the Fermi level, and states are counted down to −12 eV, or −17 for Al 3p. A shell may have gaps between its marks, so its centre is a mean and needn't be a level. Weight in a distant band can pull a mark far out, and the centre too.", "Densities of states are of both spins, and are converged to about 5%, except beside narrow peaks and in dips. Those at the Fermi level are averaged over about 0.1 eV, so beside a steep edge they take in its tail.", "The rest of the states lies in shells that aren't named, such as most elements' outer s, or in no orbital, as between the atoms. Most metals' empty p shells aren't projected on, so their neighbours' counts and shares take in part of that weight.", "The remaining notes are on the crystal's structure and ground state.", "r²SCAN can give a metal moments that are too large, or that the real one lacks, and can choose the wrong order."], "caution": "The crystal's structure or ground state is in some doubt; see the notes after the results.", "values": {"filled_shells": {"Mn 3d": {"electrons_per_atom": 5.8, "centre_eV": -2.47, "lower_mark_eV": -4.1, "upper_mark_eV": -0.8}, "Al 3p": {"electrons_per_atom": 2.2, "centre_eV": -4.21, "lower_mark_eV": -8.5, "upper_mark_eV": -0.9}}, "states_at_the_fermi_level_per_eV_per_atom": 0.36, "mean_states_per_eV_per_atom_in_ranges_from_the_fermi_level": {"−1.5 to 0 eV": 0.49, "−0.3 to 0 eV": 0.36, "0 to 0.3 eV": 0.41, "0 to 1.5 eV": 0.51}, "shares_at_the_fermi_level_percent": {"Al 3p": 39, "Mn 3d": 37, "the rest": 24}, "states_at_the_fermi_level_per_eV_per_atom_of_its_element": {"Mn 3d": 0.54, "Al 3p": 0.19}}, "structure": {"cell": {"a": 5.053, "b": 8.784, "c": 5.362}, "sites": [["Mn", "4c", 0.1151, 0.25, 0.1243], ["Al", "4c", 0.5769, 0.25, 0.8858], ["Al", "8d", 0.2205, 0.5082, 0.8642]], "relaxed_in": "r²SCAN", "starting_structure": "a calculated one from the Alexandria database"}, "ground_state": {"method": "r²SCAN", "program": "our DFT code", "energy_above_hull_meV_per_atom": 93, "magnetic_order": "ferromagnetic"}, "notes_on_the_results": {"notes": ["Within 1.5 eV of the Fermi level the density of states, per eV and atom and averaged over about 0.1 eV, is highest (0.73) at +1.45 eV. Within 1.5 eV of the Fermi level it is lowest (0.34) at −0.10 eV.", "The remaining notes are on the crystal's structure and ground state.", "The crystal's relaxation moved far from the starting structure.", "Another structure of this formula, one built by analogy with a form of CrAl₃, in space group I4/mmm, lies 88 meV per atom below the crystal."]}, "run_times": {"this_property": ["Our DFT code, r²SCAN single point with density of states (16 atoms, 196 k-points, 1,248-point k-mesh for the density of states, spin-polarised): 6.3 min on 4 vCPUs (Intel Xeon)."]}}